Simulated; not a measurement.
{"formula": "YbPd2Si", "space_group": "Pnma", "property": "optical response and colour of a metal", "method": {"name": "r²SCAN", "program": "dft", "known_error": "In our tests on 21 metals, its reflectance near 633 nm missed the measured one by 4 percentage points in the median, but by 19 to 28 in copper, TiN and AuAl₂, and in an earlier test by 38 in VN."}, "notes": ["The spectrum is that of independent particles, without local fields or spin–orbit coupling. The free electrons' damping isn't calculated, but taken as 0.1 eV. The transitions between bands are smeared by 0.1 eV, and their lifetimes, which would smooth peaks and dips, are left out.", "A reflectance is a flat surface's at normal incidence, and the colour is that of its mirror reflection in daylight. They and ε are means over polarisations. The film is free-standing and has that mean ε, and the sunlight is AM1.5G. The sphere is far smaller than the wavelength, and a value for a range is a mean over photon energy.", "These are the figures of the magnetic order that is given, and can change much with that order. The plasma energy and colour can be far off if the moments are false. Correlation, which makes the electrons of a narrow f band heavier, is left out, so the real plasma energies are probably lower. r²SCAN misplaces the f levels of Yb, so the transitions from or to them are unreliable.", "The lowest plasmon is taken as the first energy at which ε₁ rises through zero with an ε₂ under 2, or under 5 if that zero is sharp. The strongest peak of energy loss can lie far higher. Over 8 eV ε₁ often grazes zero, so the plasmon can be many eV wide, and another zero could have counted. Its energy hasn't been tested against measurement.", "The remaining notes are on the crystal's structure and ground state.", "r²SCAN binds trivalent Yb too weakly, by about 0.6 eV for each Yb atom beyond its usual error, and divalent YbCl₂ by 0.4, in our tests against measurement. It also puts Yb's filled 4f levels too high, which narrows the gap of a compound of divalent Yb or closes it."], "caution": "The crystal's structure or ground state is in some doubt; see the notes after the results.", "structure": {"cell": {"a": 7.347, "b": 6.922, "c": 5.464}, "sites": [["Yb", "4c", 0.0255, 0.25, 0.1334], ["Pd", "8d", 0.1728, 0.0529, 0.5996], ["Si", "4c", 0.3758, 0.25, 0.8655]], "relaxed_in": "r²SCAN", "starting_structure": "a measured one from the Crystallography Open Database"}, "values": {"unscreened_plasma_energy_of_free_electrons_eV": 2.46, "least_unscreened_plasma_energy_over_polarisations_eV": 1.91, "polarisation_of_plasmon_and_onset": "along b", "lowest_plasmon_eV": 15.09, "interband_onset_eV": null, "reflectance_percent": {"450 nm": 45, "550 nm": 53, "633 nm": 51, "650 nm": 51}, "permittivity_at_633_nm": {"ε1": 0.99, "ε2": 18}, "interband_ε2": {"0.5 eV": 67, "0.75 eV": 41, "1 eV": 31, "1.25 eV": 24, "1.5 eV": 20, "2 eV": 17, "3 eV": 11, "5 eV": 5.6}, "colour_CIELAB": {"L*": 77, "a*": -4, "b*": 6, "C*": 7}, "sunlight_absorbed_by_an_opaque_piece_percent": 45, "daylight_through_a_10_nm_film_percent": 27, "width_of_hyperbolic_range_eV": 0.0, "absorption_of_a_small_sphere_in_water_um2_per_um3": {"400 to 700 nm": 18, "700 to 1350 nm": 6.2}, "mean_interband_ε2_from_800_to_2500_nm": 34}, "ground_state": {"method": "r²SCAN", "program": "dft", "energy_above_hull_meV_per_atom": 0, "magnetic_order": "ferromagnetic", "kind_of_order_is_decided_in_this_method": false}, "notes_on_the_results": {"notes": ["The free electrons' plasma energy is 2.46 eV (1.9 along a, 3.1 along b and 2.3 along c). The plasmon is given for light polarised along b, where the crystal conducts best. That polarisation's ε₁ first rises through zero at 2.57 eV, but with an ε₂ of 12 that is too damped to count as a plasmon. The lowest zero that is sharp, or has little loss, is the plasmon at 15.09 eV.", "For light polarised along b, the ε₂ of the transitions between bands is already over 1 at 0.3 eV, the lowest energy that is looked at, so no onset is given. A clear window, in which it stays under 1 just above the plasmon, is looked for only where the plasmon lies under 5 eV.", "At 633 nm, by axis, ε is 3.0 + 24i along a, −2.1 + 16i along b and 2.1 + 13i along c. Depending on the polarisation, it reflects 55% along a, 53% along b and 44% along c, a contrast of 10 points by the unrounded values.", "The absorption of a small sphere of it in water has no strong, clear peak between 0.5 and 5 eV, but rises to 71 μm² per μm³ by 5 eV. The sphere's plasmon needs ε₁ near −3.5 and a small ε₂.", "From 0.39 eV to 2.26 eV, ε₁ is negative for one polarisation and positive for another, and that is the widest of several such stretches. But to count as hyperbolic it has to be larger in size than ε₂ in both, and no such range is 0.05 eV wide. Within that stretch it comes nearest at 1.51 eV, where ε is 6.3 + 19i along a, −6.5 + 20i along b and −2.3 + 20i along c.", "The remaining notes are on the crystal's structure and ground state.", "The magnetic order is undecided, since the lowest states are too close to rank with confidence. DFT often gives a metal weak moments that the real one lacks, so this one's may not be real.", "Spin–orbit coupling takes the ground state's density of states at the Fermi level from 1.39 to 1.71 per eV per atom. So large a change may come from a sharp peak, and is then unreliable.", "Spin–orbit coupling takes the ground state's largest spin moment from 0.37 to 0.24 μB."]}, "run_times": {"this_property": ["r²SCAN single point with independent-particle optics (16 atoms, 336 k-points, 142 empty bands, k·p interpolation between the k-points, spin-polarised): 52 min on 32 vCPUs (Intel Xeon)."]}}